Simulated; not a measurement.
{"formula": "Ca2Y3NpN6", "space_group": "C2/m", "property": "electric field gradients and quadrupole couplings", "method": {"name": "r²SCAN", "program": "dft", "known_error": "In our tests on 74 crystals, none a known magnet or with a U, 83 quadrupole couplings lay typically 10% from the measured ones, but small ones can be far off, and in four salts with nearly degenerate d orbitals Fe's Mössbauer splittings were mostly 1.6 to 3 times too large."}, "notes": ["The gradients are for atoms at rest. Vzz is the tensor's principal value of largest size. A coupling is the size of eQVzz/h, for the isotope's tabulated quadrupole moment Q (Stone, IAEA, INDC(NDS)-0833, 2021). A site's number counts its element's sites in the structure's order.", "Spin–orbit coupling is left out, which can move the gradients at and beside Np. In our tests it moved some heavy elements' by next to nothing, and Bi's in Bi₂Se₃ by over half.", "The gradients are those of the magnetic state, whose order, uneven filling of the orbitals or slight distortion can give a site a gradient or an asymmetry that the structure's symmetry forbids. Where it makes a site's atoms differ, the largest is given. An NQR line leaves out the hyperfine field of that order, which would split it.", "The remaining notes are on the crystal's structure and ground state.", "A partly filled 5f shell has several states in r²SCAN, and a calculation can end in one that is up to 0.1 eV per atom above the lowest, with another gap and another ranking of the magnetic orders.", "The ground state's moments on neptunium are the spins alone, without the orbital moments that spin–orbit coupling brings. The real moments on neptunium, and their order, may be quite different, or they may vanish.", "r²SCAN puts the filled 5f levels of neptunium too high and the empty ones too low, so the real gap may be much wider than r²SCAN's.", "With spin–orbit coupling a gap in r²SCAN is usually too narrow, so it needn't be nearer the real one than the gap without.", "r²SCAN can choose the wrong magnetic order, or give one to a crystal that really has none."], "caution": "The crystal's structure or ground state is in some doubt; see the notes after the results.", "values": {"sites": {"Ca": {"Vzz_1e21_V_per_m2": -1.03, "asymmetry": 0.29, "isotope": "43Ca", "quadrupole_coupling_size_MHz": 1.01, "highest_NQR_line_MHz": 0.215}, "Y1": {"Vzz_1e21_V_per_m2": 17.8, "asymmetry": 0.18}, "Y2": {"Vzz_1e21_V_per_m2": -7.25, "asymmetry": 0.43}, "Np": {"Vzz_1e21_V_per_m2": null}, "N1": {"Vzz_1e21_V_per_m2": -0.55, "asymmetry": 0.36, "Vzz_axis": "at 63° to its shortest bond (to Np)", "isotope": "14N", "quadrupole_coupling_size_MHz": 0.271, "highest_NQR_line_MHz": 0.228}, "N2": {"Vzz_1e21_V_per_m2": -0.36, "asymmetry": 0.2, "Vzz_axis": "at 16° to its shortest bond (to Y)", "isotope": "14N", "quadrupole_coupling_size_MHz": 0.178, "highest_NQR_line_MHz": 0.143}}}, "structure": {"cell": {"a": 5.993, "b": 10.427, "c": 5.972, "beta": 108.95}, "sites": [["Ca", "4g", 0, 0.1681, 0], ["Y", "2c", 0, 0, 0.5], ["Y", "4h", 0, 0.3286, 0.5], ["Np", "2b", 0, 0.5, 0], ["N", "4i", 0.2869, 0, 0.2337], ["N", "8j", 0.2456, 0.3442, 0.2605]], "relaxed_in": "r²SCAN", "starting_structure": "a calculated one from the Alexandria database"}, "ground_state": {"method": "r²SCAN", "program": "dft", "energy_above_hull_meV_per_atom": 20, "magnetic_order": "antiferromagnetic", "kind_of_order_is_decided_in_this_method": false}, "notes_on_the_results": {"notes": ["In 10²¹ V/m², Vzz comes out as −16.6 (asymmetry 0.60) at Np. That isn't given as a value, since the f shell may be partly filled, and this calculation can't be relied on for which of its orbitals are filled.", "By Löwdin's projections, N1's p orbital along the axis of Vzz holds 1.40 electrons, and the two across it 1.37 each on average; N2's p orbital along the axis of Vzz holds 1.43 electrons, and the two across it 1.40 each on average. These counts move charge from anions to cations, so they compare only between sites with like neighbours, and to about 0.03 electron. In our tests an imbalance of under 0.2 electron followed the gradient poorly.", "The remaining notes are on the crystal's structure and ground state.", "The magnetic order is undecided, since the lowest states are too close to rank with confidence.", "The magnetic order is in doubt, since the runs that ranked the orders may have filled the orbitals differently."]}, "run_times": {"this_property": ["r²SCAN single point with electric field gradients (24 atoms, 120 k-points, spin-polarised): 1.7 min on 16 vCPUs (Intel Xeon).", "r²SCAN single point (24 atoms, 120 k-points, spin-polarised): 2.3 min on 16 vCPUs (Intel Xeon).", "Together these used 65 vCPU-minutes."]}}